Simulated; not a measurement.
{"material": "amorphous SiO₂/largely crystalline HfO₂ with an oxide layer of 50% Ge and 50% Y", "family": "dipole layers between amorphous silica and largely crystalline hafnia", "design": {"dopant": "Y", "codopant": "Ge", "share": 50}, "added_cations_1e14_per_cm2": {"Ge": 3.63, "Y": 3.63}, "method": "Learned potentials made this structure. NEP89 quenched the two films, and PET-MAD relaxed them, and then, with every mass set to 25 u, melted the middle of the stack at 5000 K, held it at 3200 K for 4.5 ps, cooled it to 1400 K in 9 ps and then to 100 K, and relaxed it. r²SCAN at 500 eV (PAW, Γ point, dipole correction) then relaxed it for up to 12 steps, towards 0.12 eV/Å. Atoms tagged 0 stayed where the potentials put them, and those tagged 2 moved as one body. The undoped stacks' and crystalline oxides' values were calculated beforehand in the DFT code, with the same PAW files. A threshold shift is the vacuum step of a blank, which is the same stack with a layer of HfO₂, less this stack's.", "check_against_measurements": "This method missed its check: for six elements, differences between mean shifts were 0.32 V off, where 0.25 was allowed and predicting no change gives 0.44. That supports a large change's direction, and not its size. The other quantities are unchecked. No measured shift was compared for Ge. Measured with Y alone, in other stacks: −0.14 V for 0.1 nm of its oxide, and −0.22 V for 0.7 nm (Zheng et al., IEEE Transactions on Electron Devices, 2022).", "limits": "There is no silicon channel, gate metal or fixed charge, and the layer was put at the interface by hand. The potentials have no explicit long-range electrostatics. PET-MAD's energies favour large dipoles more than r²SCAN's do, so it probably exaggerates differences between layers. The slab's free faces can set its gap. The melt's height is fixed by an assumed volume for each oxide, which the added thickness mostly repeats.", "note": "This is one small glass. Its step scatters from glass to glass by 0.6 to 1.2 V, depending on the layer, so only the mean of many is a prediction. A state's shares are as the DFT code divides it among the atoms, and another division would give other shares.", "zero_of_the_shifts": "The blank only adds HfO₂ to HfO₂, which should shift nothing, yet its vacuum step lies 0.26 ± 0.05 V from that of the stack with no layer, for an unknown cause. So the zero of these shifts is unsure by about that much, and those from the blank were mostly more negative than the measured ones. This layer's mean shift is negative from the blank and positive from the stack with no layer, so the calculation doesn't show which way it moves a threshold.", "threshold_shift_of_all_cells_V": {"mean": -0.162, "standard_error": 0.073, "cells": 127, "mean_from_the_stack_with_no_layer": 0.098}, "r2SCAN": {"vacuum_step_hafnia_less_silica_eV": -2.347, "slab_gap_eV": 3.937, "highest_filled_state_shares": {"Si": 0.01, "O": 0.95, "Hf": 0.02, "Y": 0.01, "Ge": 0.0}, "lowest_empty_state_shares": {"Si": 0.0, "O": 0.42, "Hf": 0.55, "Y": 0.01, "Ge": 0.03}, "threshold_shift_V": 0.264, "largest_force_left_eV_per_angstrom": 0.09, "dopants": {"Ge": {"effective_coordination_number": 4.43, "oxygen_bond_angstrom": 1.805, "share_of_its_oxygens_on_Si": 0.24, "share_of_its_oxygens_on_Hf": 0.65}, "Y": {"effective_coordination_number": 5.65, "oxygen_bond_angstrom": 2.275, "share_of_its_oxygens_on_Si": 0.43, "share_of_its_oxygens_on_Hf": 0.52}}, "Si_O_Si_bridges": 42, "oxygens_on_one_Si": 13, "O_O_bonds": 0}, "structure_from_the_learned_potentials": {"cell_angstrom": [10.5, 10.5, 29.0], "elements": "Si Si Si O O Si O Si O O O O O Si O Si O Si O O O Si O O Si O O O O O Si Si Si O Si Si O Si O O O O Si O Si O O O O O Si Si O O O Si Si O O O Si O O Si O O O O O O O O Hf O O O Hf O O O O O O O O O O O Hf Hf O O O O Hf O Hf Hf Hf Hf Hf O O O O Hf O Hf O Hf Hf O O O O Hf O O Hf O Hf Hf Hf O O Hf Hf O Hf Hf O O O O Hf O O O O O O O O O O Y Y Y Ge O O Ge O O O O O O O O O O Y Ge O Ge", "tags": "1000001001111010101000100000111111001100000110100011111111101111011010001222122122122221111112211121212112121222112111222112211122122121112212211111111111111111111111", "positions_angstrom": [[5.198, 5.661, 11.717], [4.351, 6.326, 8.852], [2.448, 8.462, 8.003], [2.838, 4.144, 6.163], [7.627, 9.33, 5.305], [5.653, 1.527, 7.752], [5.119, 0.772, 9.063], [7.677, 0.293, 6.0], [6.146, 0.677, 6.433], [2.948, 0.243, 14.053], [6.599, 4.924, 11.19], [4.191, 6.031, 10.463], [5.567, 7.073, 12.428], [7.079, 5.138, 6.105], [8.924, 9.944, 11.974], [1.261, 4.443, 6.413], [3.403, 3.01, 14.379], [0.442, 7.311, 6.354], [3.644, 9.974, 10.986], [1.574, 8.473, 6.62], [0.241, 3.421, 5.612], [9.214, 2.897, 5.928], [9.03, 5.518, 12.203], [8.537, 1.519, 5.269], [8.112, 7.9, 5.935], [5.745, 7.101, 8.694], [7.882, 7.853, 7.556], [10.353, 6.924, 7.804], [0.83, 3.222, 10.348], [0.654, 0.395, 10.889], [0.135, 7.464, 9.33], [9.656, 10.234, 10.568], [8.186, 5.263, 10.871], [0.4, 6.02, 10.073], [7.291, 6.694, 8.545], [4.309, 4.074, 6.841], [0.288, 9.844, 13.83], [9.234, 10.262, 13.553], [3.362, 9.729, 8.351], [4.557, 2.524, 7.154], [8.149, 4.062, 5.544], [8.451, 0.153, 7.417], [8.473, 1.536, 8.286], [9.741, 8.738, 9.884], [3.699, 0.223, 9.597], [7.405, 5.312, 7.697], [1.554, 8.257, 9.344], [3.285, 7.091, 7.917], [7.002, 2.208, 8.356], [9.685, 7.836, 5.501], [4.712, 7.589, 13.732], [1.536, 1.828, 10.756], [8.084, 6.618, 9.935], [4.436, 4.736, 12.848], [2.122, 1.964, 12.257], [2.484, 1.783, 13.833], [6.142, 2.658, 16.072], [8.984, 0.945, 9.714], [1.222, 1.834, 14.874], [4.376, 4.826, 8.276], [4.082, 4.644, 14.49], [9.066, 4.264, 9.876], [5.289, 4.005, 15.566], [0.185, 4.466, 9.51], [0.984, 4.418, 8.032], [2.66, 1.503, 9.646], [3.168, 7.83, 13.395], [9.368, 2.627, 7.526], [8.911, 1.373, 13.623], [7.318, 6.586, 5.371], [1.026, 5.926, 5.775], [5.529, 4.662, 5.916], [4.175, 8.047, 17.867], [3.903, 6.495, 21.909], [6.39, 1.249, 23.668], [3.903, 9.994, 21.91], [6.841, 2.97, 19.562], [6.432, 6.495, 21.711], [1.185, 6.491, 21.732], [8.011, 9.982, 17.727], [6.389, 4.746, 23.665], [3.59, 1.241, 23.729], [5.25, 1.42, 19.914], [8.83, 8.243, 23.731], [1.144, 4.742, 23.688], [6.39, 8.252, 23.661], [9.159, 2.988, 21.916], [5.978, 1.148, 15.56], [6.645, 9.908, 19.432], [6.593, 9.744, 15.696], [0.111, 8.348, 20.067], [8.247, 6.409, 17.856], [7.902, 8.271, 19.635], [6.432, 10.002, 21.707], [2.441, 6.492, 23.312], [5.454, 8.864, 14.383], [1.601, 6.684, 19.708], [9.596, 4.784, 18.314], [10.277, 1.24, 22.211], [9.388, 1.275, 18.3], [7.682, 9.993, 23.296], [5.35, 8.146, 19.9], [1.186, 9.993, 21.73], [5.806, 2.571, 17.714], [0.141, 4.72, 20.04], [2.441, 2.991, 23.311], [8.438, 3.088, 18.201], [10.274, 4.74, 22.214], [4.96, 10.136, 18.132], [7.682, 6.493, 23.298], [2.441, 9.992, 23.312], [9.159, 9.991, 21.914], [2.964, 1.157, 17.028], [2.692, 1.18, 19.639], [6.434, 2.991, 21.708], [1.667, 3.025, 19.738], [2.652, 4.869, 20.147], [7.841, 4.801, 19.843], [7.682, 2.989, 23.297], [3.59, 8.242, 23.728], [5.021, 4.745, 22.192], [1.236, 6.629, 16.025], [6.843, 6.528, 19.572], [1.187, 2.986, 21.729], [3.905, 2.994, 21.912], [9.488, 8.308, 18.104], [1.426, 10.058, 19.71], [5.293, 4.541, 20.062], [5.02, 8.246, 22.19], [5.022, 1.244, 22.191], [3.329, 3.381, 18.274], [1.146, 8.244, 23.688], [8.828, 4.739, 23.729], [0.511, 2.848, 18.161], [10.275, 8.242, 22.214], [5.365, 6.015, 18.11], [0.091, 1.249, 20.107], [2.665, 8.477, 19.402], [1.146, 1.244, 23.688], [8.832, 1.239, 23.73], [8.2, 9.575, 14.604], [9.16, 6.492, 21.919], [3.588, 4.744, 23.726], [4.854, 6.288, 14.779], [7.624, 3.212, 15.65], [2.216, 9.457, 12.462], [1.91, 3.27, 16.333], [1.37, 10.172, 15.825], [4.0, 4.933, 18.879], [6.007, 8.133, 16.873], [2.758, 5.15, 15.392], [9.49, 5.498, 13.902], [10.445, 8.243, 16.323], [0.301, 6.676, 18.249], [9.632, 1.398, 16.289], [8.146, 6.085, 14.78], [0.433, 6.42, 14.235], [2.717, 8.3, 16.505], [7.808, 1.133, 19.705], [2.962, 6.253, 18.141], [0.261, 10.116, 18.074], [0.32, 4.892, 16.643], [6.607, 6.02, 16.111], [4.123, 1.286, 18.382], [9.921, 3.815, 14.267], [9.112, 2.442, 14.97]]}, "structure_after_r2SCAN": {"cell_angstrom": [10.5, 10.5, 29.0], "elements": "Si Si Si O O Si O Si O O O O O Si O Si O Si O O O Si O O Si O O O O O Si Si Si O Si Si O Si O O O O Si O Si O O O O O Si Si O O O Si Si O O O Si O O Si O O O O O O O O Hf O O O Hf O O O O O O O O O O O Hf Hf O O O O Hf O Hf Hf Hf Hf Hf O O O O Hf O Hf O Hf Hf O O O O Hf O O Hf O Hf Hf Hf O O Hf Hf O Hf Hf O O O O Hf O O O O O O O O O O Y Y Y Ge O O Ge O O O O O O O O O O Y Ge O Ge", "tags": "1000001001111010101000100000111111001100000110100011111111101111011010001222122122122221111112211121212112121222112111222112211122122121112212211111111111111111111111", "positions_angstrom": [[5.261, 5.731, 11.625], [4.351, 6.326, 8.852], [2.448, 8.462, 8.003], [2.838, 4.144, 6.163], [7.627, 9.33, 5.305], [5.653, 1.527, 7.752], [5.143, 0.765, 9.062], [7.677, 0.293, 6.0], [6.146, 0.677, 6.433], [3.067, 0.33, 13.928], [6.628, 4.962, 11.094], [4.171, 6.062, 10.45], [5.651, 7.16, 12.288], [7.079, 5.138, 6.105], [8.977, 9.961, 11.936], [1.261, 4.443, 6.413], [3.518, 3.124, 14.272], [0.442, 7.311, 6.354], [3.661, 10.04, 10.962], [1.574, 8.473, 6.62], [0.241, 3.421, 5.612], [9.214, 2.897, 5.928], [9.063, 5.526, 12.136], [8.537, 1.519, 5.269], [8.112, 7.9, 5.935], [5.745, 7.101, 8.694], [7.882, 7.853, 7.556], [10.353, 6.924, 7.804], [0.827, 3.24, 10.328], [0.691, 0.437, 10.852], [0.141, 7.468, 9.322], [9.696, 10.26, 10.526], [8.218, 5.282, 10.808], [0.413, 6.03, 10.073], [7.291, 6.694, 8.545], [4.309, 4.074, 6.841], [0.387, 9.974, 13.743], [9.339, 10.377, 13.467], [3.362, 9.729, 8.351], [4.557, 2.524, 7.154], [8.149, 4.062, 5.544], [8.451, 0.153, 7.417], [8.473, 1.536, 8.286], [9.766, 8.768, 9.848], [3.705, 0.251, 9.556], [7.405, 5.312, 7.697], [1.566, 8.253, 9.35], [3.285, 7.091, 7.917], [7.002, 2.208, 8.356], [9.685, 7.836, 5.501], [4.818, 7.703, 13.591], [1.577, 1.863, 10.68], [8.132, 6.656, 9.908], [4.533, 4.824, 12.768], [2.265, 2.051, 12.127], [2.638, 1.877, 13.692], [6.251, 2.804, 15.875], [9.003, 0.972, 9.709], [1.351, 1.949, 14.694], [4.376, 4.826, 8.276], [4.2, 4.771, 14.382], [9.074, 4.276, 9.816], [5.41, 4.164, 15.438], [0.192, 4.484, 9.489], [0.984, 4.418, 8.032], [2.658, 1.521, 9.537], [3.258, 7.906, 13.323], [9.368, 2.627, 7.526], [9.029, 1.495, 13.464], [7.318, 6.586, 5.371], [1.026, 5.926, 5.775], [5.529, 4.662, 5.916], [4.326, 8.247, 17.672], [4.111, 6.734, 21.702], [6.598, 1.487, 23.461], [4.111, 10.233, 21.704], [7.005, 3.192, 19.367], [6.641, 6.734, 21.504], [1.394, 6.73, 21.525], [8.168, 10.228, 17.571], [6.597, 4.985, 23.458], [3.799, 1.48, 23.522], [5.439, 1.619, 19.731], [9.038, 8.482, 23.524], [1.353, 4.98, 23.481], [6.598, 8.49, 23.454], [9.368, 3.227, 21.71], [6.036, 1.314, 15.344], [6.816, 10.147, 19.234], [6.653, 9.916, 15.517], [0.304, 8.594, 19.873], [8.393, 6.642, 17.674], [8.08, 8.506, 19.458], [6.64, 10.241, 21.5], [2.65, 6.731, 23.105], [5.58, 8.995, 14.191], [1.771, 6.922, 19.501], [9.743, 5.01, 18.135], [10.485, 1.478, 22.004], [9.537, 1.501, 18.126], [7.891, 10.232, 23.089], [5.532, 8.383, 19.715], [1.395, 10.232, 21.524], [5.94, 2.704, 17.526], [0.321, 4.95, 19.847], [2.65, 3.229, 23.104], [8.569, 3.315, 17.995], [10.482, 4.978, 22.007], [5.132, 10.354, 17.915], [7.891, 6.731, 23.091], [2.65, 10.231, 23.105], [9.367, 10.23, 21.708], [3.085, 1.344, 16.869], [2.887, 1.417, 19.46], [6.642, 3.23, 21.502], [1.843, 3.259, 19.527], [2.833, 5.106, 19.958], [8.009, 5.037, 19.649], [7.89, 3.228, 23.091], [3.798, 8.481, 23.521], [5.229, 4.983, 21.985], [1.389, 6.828, 15.819], [7.019, 6.773, 19.367], [1.395, 3.225, 21.522], [4.113, 3.232, 21.706], [9.65, 8.533, 17.913], [1.611, 10.3, 19.501], [5.457, 4.736, 19.852], [5.228, 8.485, 21.983], [5.23, 1.483, 21.984], [3.471, 3.605, 18.057], [1.354, 8.482, 23.482], [9.037, 4.978, 23.522], [0.639, 3.098, 17.984], [10.484, 8.481, 22.007], [5.503, 6.234, 17.938], [0.288, 1.484, 19.906], [2.84, 8.715, 19.194], [1.354, 1.483, 23.482], [9.04, 1.478, 23.523], [8.322, 9.732, 14.556], [9.368, 6.73, 21.712], [3.797, 4.982, 23.52], [4.985, 6.429, 14.662], [7.73, 3.331, 15.433], [2.243, 9.489, 12.387], [1.955, 3.442, 16.111], [1.522, 10.36, 15.697], [4.153, 5.146, 18.674], [6.169, 8.319, 16.71], [2.871, 5.302, 15.24], [9.64, 5.615, 13.78], [10.613, 8.435, 16.153], [0.44, 6.893, 18.084], [9.793, 1.606, 16.133], [8.331, 6.235, 14.68], [0.572, 6.578, 14.037], [2.881, 8.507, 16.316], [7.986, 1.374, 19.539], [3.108, 6.473, 17.94], [0.418, 10.339, 17.886], [0.441, 5.138, 16.457], [6.758, 6.203, 15.951], [4.297, 1.507, 18.173], [10.115, 3.951, 14.184], [9.232, 2.582, 14.792]]}, "run_times": ["melt and quench of 2 cells with the learned potential PET-MAD, 64 runs (166 atoms): 2,985 to 5,822 s each on 4 vCPUs (AMD EPYC, Intel Xeon).", "r²SCAN relaxation, 128 runs (166 atoms): 103 to 894 s each on 16 vCPUs (AMD EPYC, Intel Xeon).", "HSE06 single point, 4 runs (166 atoms): 470 to 863 s each on 16 vCPUs (AMD EPYC, Intel Xeon)."]}